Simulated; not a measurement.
{"material": "I4/mcm V₅Si₃(100) on Ccce AuSn₄(010)", "family": "joints between two conductors", "design": {"substrate": "AuSn4", "film": "V5Si3", "fit": 1}, "method": "One abrupt interface between two stoichiometric slabs in vacuum, at 0 K, with the film strained to the substrate. Indices are on the axes of each space group's standard setting. Each crystal was relaxed beforehand in r²SCAN+rVV10 in VASP. The learned potential PET-MAD ranked its faces and endings, and with D3 chose the arrangement, and but for magnetic metals and some other magnets set the film's thinning and inner displacements and each slab's far face, which DFT holds as they are. r²SCAN+rVV10 in our DFT code (PAW, 480 eV, dipole correction) relaxed up to 6 Å on each side of the interface, and the same atoms of each slab alone, for up to three pairs of endings. The values are those of the pair with the highest work of separation less the cost of its two cuts, which is the potential's less what the bare slabs gain in DFT.", "check_against_measurements": {"summary": "The works were compared with published values for 30 pairs. The 6 pairs of solid elements, whose values rest on estimated surface energies, were 0.27 J/m² off (root mean square), but the 24 of a metal on a carbide, nitride or boride, mostly measured as liquid drops and then raised by 28% (the median by which the solid metals' calculated surface energies exceed their liquids' measured surface tensions), were 1.3 J/m² too high on average, and their differences hardly beat predicting none (1.15 against 1.26 J/m²). The work functions of 41 faces, nearly all of elements, were 0.31 eV off, and 0.11 eV too low on average. Works between other compounds, and the distance, are unchecked. About a fifth of the library was added after this comparison: most of its magnets, ordered alloys and semimetals, every crystal of over 24 atoms, and those with Pr, Nd or a noble gas.", "properties": {"work of separation": {"bar": "missed, with an error in a change of 1.18 J/m², against a bar of 0.45 and 1.44 for predicting no change", "least_change_taken_as_resolved": "1.45 J/m²"}, "contact potential": {"bar": "missed, with an error in a change of 0.41 eV, against a bar of 0.30 and 0.82 for predicting no change", "least_change_taken_as_resolved": "0.45 eV"}}}, "warnings": ["Nothing tests how far the two crystals would react in time, or whether this interface could be grown. Other faces, endings or oxygen contents can give very different values."], "caution": "Some of these results are doubtful; see the notes after them.", "substrate": {"formula": "AuSn4", "space_group": "Ccce", "lattice_lengths_A": [6.533, 11.803, 6.516], "face": "(010)", "cells_in_the_ending": 1, "outer_planes_before_relaxing": "Au, Sn₄ at 1.5 Å (the cut goes through a plane of Au₂, and leaves it partly filled, with Au)", "on_the_relaxed_bare_face": "each element's outermost atom lies at a depth of 0.0 Å for Au and 0.4 Å for Sn", "bare_work_function_eV": 4.35}, "film": {"formula": "V5Si3", "space_group": "I4/mcm", "lattice_lengths_A": [9.34, 9.34, 4.69], "face": "(100)", "cells_in_the_ending": 1, "outer_planes_before_relaxing": "V₂, V₂ at 0.5 Å, Si₂ at 1.0 Å, V₂ at 1.9 Å", "on_the_relaxed_bare_face": "each element's outermost atom lies at a depth of 0.0 Å for V and 0.7 Å for Si", "note": "The lattice lengths are the unstrained crystal's, and the bare levels the strained film's.", "bare_work_function_eV": 3.79}, "fit": "2 cells of V₅Si₃(100) on 2 of AuSn₄(010), with [010] along [101], in 85.1 Å² and 136 atoms; the film is strained by −1.2% and −1.7% in the plane and +0.8% along its normal", "values": {"work_of_separation_J_per_m2": 2.8, "shortest_distance_across_A": 2.48, "contact_potential_eV": -0.56}, "standard_errors": {}, "definitions": {"work_of_separation_J_per_m2": "The energy to part the interface into two relaxed slabs, with the film still strained.", "shortest_distance_across_A": "The shortest distance between an atom of the substrate and one of the film.", "contact_potential_eV": "The film's work function less the substrate's, on the bare faces that join."}, "search": ["the learned potential PET-MAD, with D3's dispersion, relaxed 48 placings of 3 pairs of endings, and has a work of separation of 3.13 J/m² for this one", "AuSn₄ ends, before relaxing and in one cell of its face, in Au, Sn₄ at 1.5 Å (the cut goes through a plane of Au₂, and leaves it partly filled, with Au)", "V₅Si₃ ends, before relaxing and in one cell of its face, in V₂, V₂ at 0.5 Å, Si₂ at 1.0 Å, V₂ at 1.9 Å"], "other_endings": ["in the same DFT with V₅Si₃ ending in V₂, Si₂ at 1.0 Å, V₂ at 1.9 Å, V₂Si₂ at 2.6 Å, which ranks 0.58 J/m² behind: contact potential −0.75 eV and work of separation 2.09 J/m², with a bare work function of 3.59 eV for V₅Si₃ and Si–Au nearest across (its joined cell's furthest atom, of Sn, moved 2.67 Å; less sure, for a rearranged joined cell and a slab that may have changed form)", "in the same DFT with V₅Si₃ ending in Si₂, V₂ at 0.9 Å, V₂Si₂ at 1.6 Å, V₂ at 2.2 Å, which ranks 1.20 J/m² behind: contact potential +0.59 eV and work of separation 1.63 J/m², with a bare work function of 4.93 eV for V₅Si₃ and Si–Au nearest across (its joined cell's furthest atom, of Sn, moved 1.10 Å)"], "bonding": "shortest distance across 2.48 Å (Si–Au, the film's atom first); contacts within 1.17 times their covalent radii and 0.7 Å of both atoms' shortest: Si–Au 1.2 per nm² at 2.48 Å, V–Au 10.6 per nm² at 2.62–2.94 Å, V–Sn 31.7 per nm² at 2.73–3.25 Å, Si–Sn 3.5 per nm² at 2.77–2.88 Å", "structure": {"cell_A": [[6.516, 6.533, 0.0], [-6.516, 6.533, 0.0], [0.0, 0.0, 38.4]], "symbols": "Au Sn Sn Sn Sn Sn Sn Sn Sn Au Au Sn Sn Sn Sn Sn Sn Sn Sn Au Au Sn Sn Sn Sn Sn Sn Sn Sn Au Au Sn Sn Sn Sn Sn Sn Sn Sn Au Si Si V V V V Si Si V V Si Si V V V V Si Si V V V V Si Si V V Si Si V V V V Si Si V V V V Si Si V V Si Si V V V V Si Si V V V V Si Si V V Si Si V V V V Si Si V V V V Si Si V V Si Si V V V V Si Si V V V V Si Si V V Si Si V V V V", "substrate_atoms": 40, "positions_from_the_learned_potential_A": [[-0.0, 13.06, 6.84], [-1.82, 11.2, 7.29], [1.81, 1.85, 7.28], [-1.86, 8.36, 7.23], [1.85, 4.7, 7.22], [5.44, 5.46, 10.09], [1.08, 1.08, 10.09], [-2.18, 8.73, 10.12], [2.18, 4.35, 10.12], [-0.0, 3.27, 11.64], [-3.26, 6.53, 11.64], [-1.29, 7.86, 13.36], [-0.41, 4.85, 13.88], [3.41, 4.57, 13.58], [2.04, 2.09, 13.05], [-0.69, 7.62, 16.45], [-0.15, 4.43, 16.89], [2.96, 4.02, 16.5], [-4.76, 6.88, 15.31], [-3.26, 7.91, 17.29], [-0.0, 6.52, 6.84], [-1.82, 4.67, 7.29], [1.81, 8.38, 7.28], [4.66, 8.36, 7.23], [-4.66, 4.7, 7.22], [-1.07, 5.46, 10.09], [1.08, 7.62, 10.09], [-2.18, 2.19, 10.12], [-4.34, 4.35, 10.12], [-0.0, 9.8, 11.64], [3.26, 6.53, 11.64], [-1.41, 1.52, 13.53], [-0.23, 11.74, 13.55], [-3.32, 4.73, 13.8], [2.03, 8.63, 13.12], [-0.46, 1.0, 17.04], [-0.17, 10.92, 16.38], [-3.56, 4.24, 16.92], [1.76, 6.6, 15.14], [3.42, 8.06, 16.67], [1.78, 9.68, 31.56], [1.04, 5.66, 31.56], [-1.12, 6.76, 30.82], [3.93, 8.57, 30.82], [3.04, 6.03, 30.11], [1.41, 7.67, 30.11], [-0.22, 2.76, 30.29], [-1.85, 4.4, 30.28], [2.44, 10.33, 29.31], [0.38, 5.0, 29.31], [-0.48, 7.4, 28.54], [3.3, 7.93, 28.54], [-2.19, 5.69, 28.07], [-1.5, 3.11, 28.07], [1.73, 6.35, 27.5], [1.09, 8.98, 27.5], [0.04, 4.65, 26.95], [-3.73, 4.14, 26.95], [3.69, 8.32, 26.11], [-0.87, 7.01, 26.11], [-1.85, 4.4, 25.41], [-0.22, 2.77, 25.42], [1.41, 7.66, 25.41], [3.04, 6.03, 25.41], [0.76, 5.38, 24.71], [2.07, 9.95, 24.71], [-2.12, 2.49, 23.84], [-1.58, 6.3, 23.84], [2.71, 7.33, 23.31], [0.12, 7.99, 23.31], [-3.15, 4.73, 22.82], [-0.55, 4.07, 22.83], [1.7, 9.58, 22.27], [1.13, 5.74, 22.27], [-1.2, 6.68, 21.45], [4.01, 8.64, 21.43], [3.04, 6.04, 20.76], [1.42, 7.66, 20.76], [-0.22, 2.76, 20.73], [-1.85, 4.4, 20.73], [2.4, 10.28, 19.92], [0.41, 5.03, 19.91], [-0.44, 7.41, 19.22], [3.26, 7.88, 19.18], [-2.13, 5.73, 18.68], [-1.56, 3.07, 18.73], [1.65, 6.27, 18.15], [1.1, 9.04, 18.21], [5.04, 6.41, 31.56], [-2.22, 8.93, 31.56], [2.14, 3.5, 30.82], [0.68, 11.84, 30.82], [-0.22, 9.3, 30.11], [-1.85, 10.94, 30.11], [-3.48, 6.03, 30.29], [-5.11, 7.66, 30.28], [5.69, 7.06, 29.31], [-2.88, 8.26, 29.31], [2.77, 4.13, 28.54], [0.04, 11.2, 28.54], [1.06, 2.42, 28.07], [-4.76, 6.38, 28.07], [-1.53, 9.62, 27.5], [4.35, 5.71, 27.5], [-3.22, 7.92, 26.95], [-0.48, 0.88, 26.95], [0.43, 11.58, 26.11], [2.39, 3.74, 26.11], [-5.11, 7.66, 25.41], [-3.48, 6.03, 25.42], [-1.85, 10.93, 25.41], [-0.22, 9.3, 25.41], [-2.5, 8.64, 24.71], [5.32, 6.68, 24.71], [-5.37, 5.76, 23.84], [1.68, 3.03, 23.84], [-0.54, 10.6, 23.32], [3.37, 4.73, 23.31], [0.12, 1.46, 22.82], [-3.81, 7.33, 22.81], [4.95, 6.32, 22.28], [-2.12, 9.01, 22.29], [2.06, 3.41, 21.46], [0.76, 11.91, 21.46], [-0.22, 9.29, 20.77], [-1.85, 10.93, 20.78], [-3.48, 6.03, 20.71], [-5.11, 7.66, 20.7], [5.65, 7.02, 19.93], [-2.83, 8.31, 19.99], [2.78, 4.16, 19.25], [0.04, 11.18, 19.24], [1.1, 2.49, 18.69], [-4.81, 6.29, 18.67], [-1.54, 9.61, 18.34], [4.4, 5.7, 18.25]], "relaxed_positions_A": [[-0.0, 13.06, 6.84], [-1.82, 11.2, 7.29], [1.81, 1.85, 7.28], [-1.86, 8.36, 7.23], [1.85, 4.7, 7.22], [5.44, 5.46, 10.09], [1.08, 1.08, 10.09], [-2.18, 8.73, 10.12], [2.18, 4.35, 10.12], [0.0, 3.27, 11.64], [-3.26, 6.53, 11.64], [-1.23, 7.81, 13.39], [-0.46, 4.83, 13.87], [3.33, 4.62, 13.64], [2.1, 2.12, 12.98], [-0.68, 7.6, 16.51], [-0.13, 4.4, 16.86], [2.93, 4.0, 16.56], [-4.77, 7.0, 15.3], [-3.25, 7.88, 17.31], [-0.0, 6.52, 6.84], [-1.82, 4.67, 7.29], [1.81, 8.38, 7.28], [4.66, 8.36, 7.23], [-4.66, 4.7, 7.22], [-1.07, 5.46, 10.09], [1.08, 7.62, 10.09], [-2.18, 2.19, 10.12], [-4.34, 4.35, 10.12], [0.0, 9.8, 11.64], [3.26, 6.53, 11.64], [-1.35, 1.5, 13.53], [-0.34, 11.71, 13.57], [-3.38, 4.76, 13.85], [2.07, 8.69, 13.06], [-0.47, 0.95, 17.05], [-0.15, 10.94, 16.44], [-3.59, 4.19, 16.94], [1.75, 6.73, 15.12], [3.39, 7.99, 16.81], [1.79, 9.65, 31.64], [1.05, 5.63, 31.64], [-1.11, 6.73, 30.9], [3.94, 8.54, 30.9], [3.05, 6.0, 30.19], [1.42, 7.64, 30.19], [-0.21, 2.73, 30.37], [-1.84, 4.37, 30.36], [2.45, 10.3, 29.39], [0.39, 4.96, 29.39], [-0.47, 7.37, 28.62], [3.31, 7.9, 28.62], [-2.18, 5.65, 28.16], [-1.49, 3.08, 28.16], [1.74, 6.32, 27.58], [1.1, 8.95, 27.58], [0.05, 4.62, 27.03], [-3.72, 4.11, 27.03], [3.7, 8.29, 26.2], [-0.86, 6.98, 26.2], [-1.84, 4.37, 25.49], [-0.21, 2.74, 25.5], [1.42, 7.63, 25.5], [3.05, 6.0, 25.5], [0.77, 5.34, 24.79], [2.08, 9.92, 24.79], [-2.11, 2.46, 23.93], [-1.57, 6.27, 23.92], [2.71, 7.3, 23.39], [0.12, 7.96, 23.39], [-3.13, 4.71, 22.87], [-0.55, 4.03, 22.87], [1.7, 9.55, 22.35], [1.13, 5.71, 22.35], [-1.2, 6.64, 21.52], [4.03, 8.62, 21.51], [3.05, 6.0, 20.84], [1.41, 7.63, 20.84], [-0.21, 2.73, 20.76], [-1.84, 4.37, 20.76], [2.41, 10.24, 20.0], [0.43, 5.01, 20.0], [-0.45, 7.37, 19.28], [3.28, 7.86, 19.28], [-2.1, 5.67, 18.68], [-1.55, 3.03, 18.74], [1.67, 6.23, 18.25], [1.11, 9.0, 18.31], [5.05, 6.38, 31.64], [-2.21, 8.9, 31.64], [2.15, 3.47, 30.9], [0.69, 11.81, 30.9], [-0.21, 9.27, 30.19], [-1.84, 10.91, 30.19], [-3.47, 6.0, 30.37], [-5.1, 7.63, 30.36], [5.71, 7.03, 29.39], [-2.87, 8.23, 29.39], [2.78, 4.1, 28.62], [0.05, 11.16, 28.62], [1.07, 2.39, 28.16], [-4.75, 6.35, 28.16], [-1.52, 9.59, 27.58], [4.36, 5.68, 27.58], [-3.21, 7.89, 27.03], [-0.46, 0.84, 27.03], [0.45, 11.55, 26.2], [2.4, 3.71, 26.2], [-5.1, 7.63, 25.49], [-3.47, 6.0, 25.5], [-1.84, 10.9, 25.5], [-0.21, 9.27, 25.5], [-2.49, 8.61, 24.79], [5.33, 6.65, 24.79], [-5.36, 5.73, 23.93], [1.69, 3.0, 23.92], [-0.54, 10.57, 23.39], [3.38, 4.7, 23.39], [0.14, 1.44, 22.86], [-3.81, 7.29, 22.86], [4.96, 6.29, 22.35], [-2.12, 8.98, 22.36], [2.05, 3.36, 21.53], [0.79, 11.9, 21.53], [-0.21, 9.26, 20.83], [-1.84, 10.9, 20.85], [-3.46, 5.99, 20.74], [-5.1, 7.62, 20.73], [5.66, 6.99, 19.99], [-2.82, 8.28, 20.05], [2.77, 4.12, 19.32], [0.06, 11.17, 19.31], [1.1, 2.46, 18.7], [-4.77, 6.24, 18.68], [-1.54, 9.59, 18.41], [4.39, 5.67, 18.32]], "largest_force_eV_per_A": 0.027}, "notes_on_the_results": {"warnings": ["The joined cell has rearranged, moving an atom of Sn in AuSn₄ by 2.1 Å, and another search could end elsewhere.", "In the joined cell, through much of the slab of AuSn₄, some distances between neighbours have changed by about 0.7 Å beyond any strain, so it may no longer have the structure that is named."]}, "run_times": ["structure search with the learned potential PET-MAD and D3 (136 atoms): 500 s on 16 vCPUs (AMD EPYC).", "r²SCAN+rVV10 relaxation of a slab in our DFT code, 7 runs (40 to 136 atoms): 42 to 672 s each on 16 vCPUs (AMD EPYC, Intel Xeon).", "r²SCAN+rVV10 single point of a slab in our DFT code, 7 runs (40 to 136 atoms): 52 to 357 s each on 16 vCPUs (AMD EPYC, Intel Xeon)."]}